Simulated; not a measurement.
{"formula": "PtF5", "space_group": "C2/c", "property": "refractive index and optical absorption", "method": {"name": "r²SCAN+rVV10 by independent particles, moved to HSE06's gap, without excitons, local fields, phonons or spin–orbit coupling", "program": "dft", "known_error": "We have no test on magnets, and in our tests on 54 other crystals with direct gaps over 1.2 eV, it missed the refractive index measured below the gap by 3% on average."}, "notes": ["Spin–orbit coupling, which is left out, may change the gap and this spectrum.", "The onsets share the error of HSE06's gap. In our one test on a magnet of a 4d or 5d metal HSE06's gap was about 2 eV wider than the measured one, and in 44 magnetic insulators of 3d metals it missed by 0.7 eV on average.", "The remaining notes are on the crystal's structure and ground state.", "Without a U, the gap in r²SCAN+rVV10 of a compound with moments on an open d shell can be several times too narrow.", "The magnetic orders were compared without spin–orbit coupling, which is strong on Pt, and can change which is lowest.", "r²SCAN+rVV10 can choose the wrong magnetic order, or give one to a crystal that really has none."], "caution": "Some of these results are doubtful; see the notes after them.", "structure": {"cell": {"a": 9.4, "b": 4.832, "c": 7.105, "beta": 112.1}, "sites": [["Pt", "4a", 0, 0, 0], ["F", "4e", 0, 0.178, 0.25], ["F", "8f", 0.0933, 0.319, 0.9492], ["F", "8f", 0.1943, 0.1494, 0.6447]], "relaxed_in": "r²SCAN+rVV10", "starting_structure": "a calculated one from the Alexandria database"}, "values": {"refractive_index_at_long_wavelengths": 2.11, "electronic_permittivity": 4.44, "refractive_index_at_589_nm": 2.63, "refractive_index_at_589_nm_by_polarisation": {"along c": 2.52, "along b": 2.67, "perpendicular to the bc plane": 2.7}, "birefringence_at_long_wavelengths": 0.13, "birefringence_at_589_nm": 0.184, "abbe_number": null, "onset_of_direct_absorption_at_1_per_μm_eV": 2.11, "onset_above_band_gap_eV": 0.11, "onset_of_direct_absorption_at_10_per_μm_eV": 2.28, "direct_absorption_at_589_nm_per_μm": 0.94, "efficiency_of_an_ideal_solar_cell_0.5_μm_thick_by_direct_absorption_percent": 19.6}, "ground_state": {"method": "r²SCAN+rVV10", "program": "dft", "energy_above_hull_meV_per_atom": 15, "magnetic_order": "antiferromagnetic"}, "notes_on_the_results": {"notes": ["Every transition is moved up by 1.44 eV, which makes the least direct gap 2.00 eV, as in HSE06. That is also its band gap.", "The transition across r²SCAN+rVV10's least direct gap is forbidden or nearly so: its Kane energy 2|p|²/m is under 0.01 eV. No transition at that point up to 3.0 eV higher has a mean Kane energy of 1 eV.", "The polarisations' onsets lie close together: their spread, from where one reaches 1 per μm to where all do, is 0.07 eV.", "Up to 9 eV, the mean ε₂, smoothed by 0.1 eV, has peaks of 4.4 at 2.4 eV, 8.3 at 3.8 eV, 4.1 at 8.0 eV and 9.9 at 8.7 eV.", "Light of 589 nm lies above the direct gap, so the index there is the real part of a complex one, which we haven't tested and which can change fast with the wavelength. The mean index doesn't rise from 656 nm to 486, where it is 2.38 and 1.80, so it has no Abbe number.", "Sunlight (AM1.5G) offers 14.5 mA/cm² above the band gap of 2.00 eV, of which a film 500 nm thick on a mirror, with no reflection at its front, absorbs 12.5. With only the radiative loss of a perfect absorber with that gap, a film's efficiency would be 19.6%. That is as uncertain as the absorption near the edge.", "The shift exceeds the gap that it corrects, so the strength of the absorption near the edge is uncertain. Where that absorption is strong, the index is uncertain too, even at long wavelengths. In a magnet one shift for all transitions is crude, and those within an ion's own shell, which colour many such crystals, are missing. Local fields would lower the index and the absorption most for light polarised perpendicular to its chains. If p, d or f levels of Pt form a band edge, spin–orbit coupling mixes them, which can brighten a weak or forbidden transition, though not one that parity forbids.", "The remaining notes are on the crystal's structure and ground state.", "Another structure of this formula, one from the Materials Project in space group P2_1/c, lies 11 meV per atom below the crystal."]}, "run_times": {"this_property": ["HSE06 single point with band energies (24 atoms, 45 k-points, bands at 7 k-points, spin-polarised): 84 s on 16 vCPUs (AMD EPYC).", "r²SCAN+rVV10 single point with independent-particle optics (24 atoms, 144 k-points, 193 bands, k·p interpolation between the k-points, spin-polarised): 1.9 min on 16 vCPUs (AMD EPYC).", "r²SCAN+rVV10 single point with independent-particle optics (24 atoms, 144 k-points, 1 k-point for the optics, 51 empty bands, spin-polarised): 29 s on 16 vCPUs (AMD EPYC).", "Together these used 61 vCPU-minutes."]}}